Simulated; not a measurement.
{"molecule": "Zn(vinyl)2", "what": "The cross section and rate for the ionisation of divinylzinc by electrons, with its polarisability, in the gas", "formula": "C4H6Zn", "ligands": {"vinyl": "vinyl"}, "about": "Each species is calculated as one molecule in vacuum, in its lowest form found. Molecules are chosen to fill series, and some have never been made.", "series": ["The ions of M(vinyl)2, in the gas", "The ions of Zn(vinyl)X, in the gas", "The ions of ZnX2, in the gas", "The ions of ZnH₂₋ₙ(vinyl)ₙ, in the gas", "The ions of ZnMe₂₋ₙ(vinyl)ₙ, in the gas", "The ions of ZnEt₂₋ₙ(vinyl)ₙ, in the gas"], "method": {"structure": "The lowest form found of the neutral, a singlet, from starts that the learned potential OrbMol-v2 proposed. It was relaxed in ωB97X-D3(BJ), in PySCF.", "cross_section": "The binary-encounter-Bethe (BEB) model of Kim and Rudd (Phys. Rev. A 50, 3954), a formula with no fitted constant, on the binding and kinetic energies of Hartree–Fock orbitals from PySCF 2.15.1. Those are in def2-TZVP. The level with the largest share (100%) of the orbital that ωB97X-D3(BJ)'s ion lacks is moved to ωB97M-V's vertical ionisation energy, as is any that lies above that, and the others keep Hartree–Fock's energies, which are often too deep. The rates depend strongly on those levels, so they're rougher than the peak. It's the total over all the ions that a collision gives, but leaves out excitation followed by autoionisation. Orbitals of like energies are listed together. Atoms beyond Ne have that basis uncontracted, and SBKJC core potentials, after Huo and Kim (Chem. Phys. Lett. 319, 576). Ionisation from those cores is left out.", "on_G₀W₀'s_levels": "The same sum, on ωB97X-D3(BJ)'s orbitals in that basis, with their binding energies from PySCF's G₀W₀ (density-fitted, by analytic continuation), and with no level moved. Each estimates a band of the photoelectron spectrum, without spin–orbit coupling, though beyond about 20 eV a real band often breaks up into satellites. Levels that DFT puts deeper than 40 eV only keep DFT's energies, and are marked so. A level's make-up is Löwdin's, in the free atoms' orbitals.", "dipole_and_polarisability": "ωB97M-V without its VV10 term, in PySCF, with all electrons in x2c-TZVPPall and diffuse functions. The polarisability is the electronic part alone, from the dipole in small static fields."}, "checks_against_measurements": ["On 13 measured peak cross sections of main-group molecules (etchants, CO2 and halides of Si, Ga, Ge and Sn), BEB on Hartree–Fock's levels is off by a mean of 1.54 Å² (20.6%), and it misses the limits that were set beforehand (20% in values, 50% in their differences, and 85% of those with the right sign). Its mean signed error is -9.8%, and its largest is 3.71 Å². Its differences between related molecules are 38% off, and 10 of the 11 that are clearly not zero have the right sign. On those 13, BEB on G₀W₀'s levels is off by 22.7%, and misses the limits too. On 7 more (alcohols, oxides of nitrogen and C2H2), which are too few to judge, the two are off by 12.5% and 20.6%, or 16.1% and 19.5% with a rough value for SiMe4.", "The rates, and the cross sections away from the peak, aren't checked.", "On 240 measured photoelectron bands up to 20 eV, of 50 small closed-shell molecules with no metal (matched in order), G₀W₀ is off by a mean of 0.24 eV (1.6%) and at most 1.0 eV, which passes the limit of 3% that was set beforehand. On 58 measured first bands of closed shells, many with heavy atoms, G₀W₀ is off by a mean of 0.15 eV (1.3%) and at most 0.5 eV, which passes the limit of 3% that was set beforehand. Radicals' aren't checked.", "On 16 measured polarisabilities (of hydrides, halides, three metallocenes and OsO4), ωB97M-V is off by a mean of 0.31 Å³ (3.6%), which passes the limit of 6% that was set beforehand, as do its trends. It had no case like this one, so this counts as unchecked."], "vertical_ionisation_energy_eV": {"ωB97M-V": 9.58, "PBE0-D3(BJ)": 9.27, "r²SCAN-D4": 9.09, "B2GP-PLYP-D3(BJ)": 9.5, "CCSD(T)": 9.59}, "Hartree–Fock_orbitals_[binding_eV,kinetic_eV,electrons]": [[9.9, 26.9, 4], [10.3, 33.6, 2, "moved to the ionisation energy"], [11.7, 35.1, 2], [14.8, 34.1, 2], [14.9, 37.8, 2], [16.5, 29.3, 2], [16.6, 34.2, 2], [20.0, 114.1, 2], [20.5, 43.5, 2], [21.5, 297.0, 8], [21.9, 193.9, 2], [27.6, 41.9, 4], [106.0, 151.2, 6], [158.3, 79.2, 2], [305.2, 435.9, 8]], "BEB_cross_section_Å²": {"10 eV": 0.0793, "12 eV": 1.0, "15 eV": 2.51, "20 eV": 5.09, "30 eV": 8.86, "50 eV": 12.0, "70 eV": 12.6, "100 eV": 12.3, "200 eV": 9.99, "500 eV": 6.13, "1000 eV": 3.83}, "its_peak": {"eV": 74, "Å²": 12.6}, "BEB_rate_coefficient_for_Maxwellian_electrons_m³_per_s": {"kT = 2 eV": {"value": 4.6e-16, "with_the_methods'_highest_and_lowest_ionisation_energies": [4.6e-16, 5.2e-16]}, "kT = 3 eV": {"value": 3.3e-15, "with_the_methods'_highest_and_lowest_ionisation_energies": [3.3e-15, 3.6e-15]}, "kT = 5 eV": {"value": 1.9e-14, "with_the_methods'_highest_and_lowest_ionisation_energies": [1.9e-14, 2e-14]}, "kT = 10 eV": {"value": 9.3e-14, "with_the_methods'_highest_and_lowest_ionisation_energies": [9.3e-14, 9.5e-14]}}, "on_G₀W₀'s_levels": {"G₀W₀_levels_[binding_eV,kinetic_eV,electrons,make-up]": [[9.8, 34.6, 2, "71% C 2p"], [10.1, 31.3, 4, "97% C 2p"], [11.3, 39.9, 2, "48% C 2p, 25% Zn 4s"], [13.7, 38.2, 2, "64% C 2p, 29% H 1s"], [13.8, 48.4, 2, "60% C 2p, 24% H 1s"], [15.2, 71.2, 2, "56% C 2p, 23% H 1s"], [15.3, 43.8, 2, "64% C 2p, 25% H 1s"], [16.6, 258.5, 2, "83% Zn 3d"], [16.9, 224.2, 2, "73% Zn 3d"], [16.9, 295.9, 6, "97% Zn 3d"], [18.6, 36.8, 2, "33% C 2s, 32% C 2p"], [18.9, 69.3, 2, "30% C 2s, 26% C 2p"], [23.9, 42.0, 4, "67% C 2s"], [90.4, 150.6, 6, "100% Zn 3p", "DFT's"], [137.7, 78.8, 2, "99% Zn 3s", "DFT's"], [279.3, 435.5, 8, "99% C 1s", "DFT's"]], "BEB_cross_section_Å²": {"10 eV": 0.0276, "12 eV": 0.88, "15 eV": 2.41, "20 eV": 5.19, "30 eV": 9.24, "50 eV": 12.6, "70 eV": 13.3, "100 eV": 13.1, "200 eV": 10.8, "500 eV": 6.74, "1000 eV": 4.24}, "its_peak": {"eV": 77, "Å²": 13.4}, "BEB_rate_coefficient_for_Maxwellian_electrons_m³_per_s": {"kT = 2 eV": 4.2e-16, "kT = 3 eV": 3.2e-15, "kT = 5 eV": 1.9e-14, "kT = 10 eV": 9.5e-14}, "agreement": "Its first level, at 9.78 eV, is 2% above ωB97M-V's vertical ionisation energy. Its peak is 6% above that on Hartree–Fock's levels, and its rate at kT = 3 eV is 5% below theirs."}, "in_ωB97M-V": {"dipole_moment_D": 0.12, "mean_polarisability_Å³": 11.3}, "atoms_in_ωB97X-D3(BJ)_Å": "Zn 0.000 0.000 0.000; C -2.275 -1.737 0.326; C -1.029 -1.463 0.717; H -2.846 -2.569 0.737; H -2.795 -1.148 -0.427; H -0.613 -2.125 1.478; C 1.737 1.328 -1.875; C 1.014 1.451 -0.760; H 1.802 0.393 -2.430; H 2.304 2.156 -2.298; H 1.025 2.437 -0.293", "run_times": ["ωB97X-D3(BJ) relaxations of a neutral species, with its vibrations, and its single points in four functionals and with spin–orbit coupling, and its ions at that structure, its Hartree–Fock orbitals and its dipole in small fields, in PySCF (11 atoms): 732 s on 4 vCPUs (AMD EPYC).", "ωB97X-D3(BJ) single points of a neutral and its cation, with the neutral's Hartree–Fock orbitals and G0W0 levels, in PySCF (11 atoms): 80 s on 4 vCPUs (AMD EPYC)."]}